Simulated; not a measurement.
{"formula": "Y3Ag5", "space_group": "P-62m", "property": "plasma frequency and Fermi velocity", "method": {"name": "r²SCAN", "program": "Our DFT code and BoltzTraP2 26.3.1", "known_error": "In our tests on 28 metals, its plasma frequencies missed the measured ones by 13% in the median and were mostly too high, most of all in the magnets Fe and FeSn, at 1.7 and 2.6 times the measured."}, "notes": ["BoltzTraP2 interpolated the bands from 648 irreducible k-points. The sums over the Fermi surface are at 300 K, without spin–orbit coupling. The plasma frequency is Drude's, unscreened. All electrons are taken to have one mean free path λ, which isn't calculated. Correlations that make electrons heavier are left out."], "structure": {"cell": {"a": 7.417, "c": 3.832}, "sites": [["Y", "3f", 0.3849, 0, 0], ["Ag", "2d", "1/3", "2/3", 0.5], ["Ag", "3g", 0.7678, 0, 0.5]], "relaxed_in": "r²SCAN", "starting_structure": "a calculated one from the Alexandria database"}, "values": {"plasma_frequency_eV": 3.2, "rms_fermi_velocity_1e5_m_per_s": 4.07, "resistivity_times_mean_free_path_1e-16_ohm_m2": 22.1, "lowest_plasma_frequency_eV": 3.01, "highest_plasma_frequency_eV": 3.56, "resistivity_times_mean_free_path_along_best_axis_1e-16_ohm_m2": 17.3, "resistivity_times_mean_free_path_along_worst_axis_1e-16_ohm_m2": 25.8}, "ground_state": {"method": "r²SCAN", "program": "our DFT code", "energy_above_hull_meV_per_atom": 70, "magnetic_order": "none"}, "repeats": [{"of": "a sum over the Fermi surface", "report": ["Fermi surface at 300 K, on the structure that our DFT code relaxed, by BoltzTraP2 on VASP's bands in r²SCAN without spin–orbit coupling.", "The plasma frequency is 3.01 eV in the ab plane and 3.56 along c, with a root mean square of 3.20. The root-mean-square velocity is 4.08 × 10⁵ m/s. On its own k-mesh and at 300 K, this sum has 0.54 states per eV and atom at the Fermi level.", "With one mean free path for all electrons, the resistivity times that path is 25.8 × 10⁻¹⁶ Ω m² in the ab plane and 17.3 along c, with a harmonic mean of 22.2.", "Each run chooses its own uniform k-mesh, which here has 10,200 points, so part of any difference from another run may be the mesh's."], "run_times": {"this_calculation": ["BoltzTraP2, band interpolation and Boltzmann transport, 4 runs (8 atoms, 7 bands): from 7 s (56 irreducible k-points) to 8 s (648 irreducible k-points) on 4 vCPUs, summing to 30 s."]}}], "notes_on_the_results": {"notes": ["The plasma frequency is 3.01 eV in the ab plane and 3.56 along c, with a root mean square of 3.20. On their own k-mesh, these sums have 0.54 states per eV and atom at the Fermi level.", "The resistivity times λ is 25.8 × 10⁻¹⁶ Ω m² in the ab plane and 17.3 along c, with a harmonic mean of 22.1."]}, "run_times": {"this_property": ["Our DFT code, r²SCAN single point with band energies, 2 runs (8 atoms, 270 k-points): 22 s (bands at 56 k-points) and 28 s (bands at 108 k-points) on 4 vCPUs (AMD EPYC).", "Our DFT code, r²SCAN single point with band energies, 5 runs (8 atoms, 270 k-points): from 14 s (bands at 273 k-points) to 35 s (bands at 320 k-points) on 16 vCPUs (AMD EPYC), summing to 1.9 min.", "BoltzTraP2, band interpolation and Boltzmann transport, 4 runs (8 atoms, 7 bands): from 5 s (56 irreducible k-points) to 10 s (648 irreducible k-points) on 4 vCPUs (AMD EPYC), summing to 27 s.", "Together these used 35 vCPU-minutes."]}}